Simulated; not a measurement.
{"formula": "ZrSe2", "space_group": "P-3m1", "property": "the electronic and static permittivities, Born charges and optical vibrations at Γ", "method": {"name": "the dielectric response, starting from the crystal as relaxed in HSE06", "program": "our DFT code", "run_in": "HSE06", "as_run": ["Our DFT code calculated the response to a field and the vibrations at Γ by perturbation theory in HSE06, for the relaxed crystal."], "by_quantity": ["birefringence: HSE06, of the electrons alone, at long wavelengths; in size", "refractive index: HSE06, of the electrons alone, at long wavelengths"], "in_general": "Perturbation theory gives the electronic permittivity and, except in most magnets, the Born charges. Where it can't take the ground state's functional, another stands in. Harmonic vibrations give the ions' part. Against measurements, r²SCAN's electronic permittivity was typically 5% off (HSE06's 2%), at worst 31% high or 66% low, and the top frequency 3%. Across 120 crystals, r²SCAN's static permittivity was typically 4% off below 20, and 21% above. Our DFT code gives the electrons' response and force constants. A repeat uses VASP. Our own scripts take slopes where runs give only forces or Berry phases, impose symmetry and sum rules, find the modes, and apply Gonze and Lee's formulas."}, "notes": ["Our DFT code calculated the response to a field and the vibrations at Γ by perturbation theory in HSE06, for the relaxed crystal."], "values": {"electronic_permittivity": 8.19, "static_permittivity": 35.4, "refractive_index": 2.862, "birefringence": 1.132, "lowest_optical_vibration_at_Γ_in_cm⁻¹": 110, "highest_vibration_at_Γ_without_the_longitudinal_shift_in_cm⁻¹": 259, "highest_vibration_at_Γ_with_the_longitudinal_shift_in_cm⁻¹": 268}, "structure": {"cell": {"a": 3.797, "c": 6.777}, "sites": [["Zr", "1a", 0, 0, 0], ["Se", "2d", "1/3", "2/3", 0.2302]], "relaxed_in": "HSE06", "starting_structure": "a calculated one from the Materials Project"}, "notes_on_the_results": {"notes": ["Electronic permittivity ε∞, with the ions held: 10.17 in the plane of a and b and 4.23 along c, with a mean of 8.19. Well below the gap and above the vibrations, the mean gives a refractive index of 2.862, and the birefringence is 1.132, with the lower index for a field along c.", "Born charges in e, as means over directions: Zr +5.15 (principal values +1.47, +6.98 and +6.98), Se −2.57 (principal values −3.49, −3.49 and −0.74).", "Static permittivity, with the ions free and the cell held: 50.9 in the plane of a and b and 4.56 along c, with a mean of 35.4. Of the 27.3 that the ions add to the mean, 27.1 comes from the vibration at 110 cm⁻¹ (kinetic energy 63% Zr and 37% Se). The polar vibrations' mean frequency, weighted by what each adds and taken over inverse squares, is 110 cm⁻¹.", "Optical vibrations at Γ, without the longitudinal shift, in cm⁻¹: 110* (×2), 146 (×2), 191, 259*. Those marked * are infrared-active. The lowest one's kinetic energy is 63% Zr and 37% Se, and the highest one's 63% Zr and 37% Se. With the field that a long polar wave brings, the highest frequency in any direction is 268 cm⁻¹."]}, "run_times": {"this_calculation": ["Our DFT code, HSE06 DFPT Γ-point phonons with their ground state (3 atoms, 320 k-points): 2.6 min on 32 vCPUs (Intel Xeon).", "Our DFT code, HSE06 single point (3 atoms, 144 k-points): 8 s on 16 vCPUs (AMD EPYC).", "Our DFT code, HSE06 DFPT permittivity and Born charges with their ground state (3 atoms, 144 k-points, 2,048-point k-mesh for the field's response in a reduced basis, 32-point k-mesh for the exact exchange in that response): 3.5 min on 16 vCPUs (AMD EPYC).", "Together these used 2.4 vCPU-hours."]}}